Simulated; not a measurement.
{"formula": "CaPdIO6", "space_group": "P-31c", "property": "refractive index and optical absorption", "method": {"name": "r²SCAN by independent particles, moved to HSE06's gap, without excitons, local fields, phonons or spin–orbit coupling", "program": "dft", "known_error": "We have no test on magnets, and in our tests on 54 other crystals with direct gaps over 1.2 eV, it missed the refractive index measured below the gap by 3% on average."}, "notes": ["Spin–orbit coupling, which is left out, may change the gap and this spectrum.", "The onsets share the error of HSE06's gap. In our one test on a magnet of a 4d or 5d metal HSE06's gap was about 2 eV wider than the measured one, and in 44 magnetic insulators of 3d metals it missed by 0.7 eV on average.", "The remaining notes are on the crystal's structure and ground state.", "r²SCAN can choose the wrong magnetic order, or give one to a crystal that really has none."], "caution": "Some of these results are doubtful; see the notes after them.", "structure": {"cell": {"a": 5.259, "c": 9.911}, "sites": [["Ca", "2b", 0, 0, 0], ["Pd", "2c", "1/3", "2/3", 0.25], ["I", "2d", "2/3", "1/3", 0.25], ["O", "12i", 0.0293, 0.3788, 0.6418]], "relaxed_in": "r²SCAN", "starting_structure": "a calculated one from the Alexandria database"}, "values": {"refractive_index_at_long_wavelengths": 2.11, "electronic_permittivity": 4.46, "refractive_index_at_589_nm": 2.33, "refractive_index_at_589_nm_by_polarisation": {"across c": 2.48, "along c": 1.98}, "birefringence_at_long_wavelengths": 0.33, "birefringence_at_589_nm": 0.66, "abbe_number": null, "onset_of_direct_absorption_at_1_per_μm_eV": 2.18, "onset_above_band_gap_eV": 0.0, "onset_of_direct_absorption_at_10_per_μm_eV": 2.69, "direct_absorption_at_589_nm_per_μm": 0, "efficiency_of_an_ideal_solar_cell_0.5_μm_thick_by_direct_absorption_percent": 13.8}, "ground_state": {"method": "r²SCAN", "program": "dft", "energy_above_hull_meV_per_atom": 29, "magnetic_order": "antiferromagnetic"}, "notes_on_the_results": {"notes": ["Every transition is moved up by 1.37 eV, which makes the least direct gap 2.18 eV, as in HSE06. That is also its band gap.", "The transition across r²SCAN's least direct gap is weak: its Kane energy 2|p|²/m is 0.03 eV, as a mean over polarisations (0.05 across c and 0.00 along c). That is summed over the 2 transitions within about 0.03 eV of the lowest. The first transition at that point whose mean Kane energy is 1 eV or more lies 2.81 eV higher.", "Some polarisation reaches 1 per μm at 2.18 eV, and at 2.75 eV all of them do, a spread of 0.57 eV. By axis, it is first reached at 2.18 eV across c and 2.73 eV along c. In between, the strongest absorption falls back to 0.06 per μm, at 2.59 eV.", "Up to 9 eV, the mean ε₂, smoothed by 0.1 eV, has peaks of 0.84 at 2.3 eV, 1.3 at 2.7 eV, 2.9 at 4.2 eV and 4.8 at 5.3 eV.", "The mean index rises by 0.0145 from 656 to 486 nm, for an Abbe number of 92.0, which doesn't count, since the crystal absorbs at or near those wavelengths.", "Sunlight (AM1.5G) offers 10.9 mA/cm² above the band gap of 2.18 eV, of which a film 500 nm thick on a mirror, with no reflection at its front, absorbs 8.0. With only the radiative loss of a perfect absorber with that gap, a film's efficiency would be 13.8%. That is as uncertain as the absorption near the edge.", "The shift exceeds the gap that it corrects, so the strength of the absorption near the edge is uncertain. Where that absorption is strong, the index is uncertain too, even at long wavelengths. In a magnet one shift for all transitions is crude, and those within an ion's own shell, which colour many such crystals, are missing. Its magnetic order, with its orbitals, has less symmetry than the given structure, and so adds to any difference between polarisations. Domains, or warmth, would average that part out. If p, d or f levels of I form a band edge, spin–orbit coupling mixes them, which can brighten a weak or forbidden transition, though not one that parity forbids, and can shrink the spread between polarisations.", "The order of its spins splits polarisations that the given structure makes alike, so the spread of the onsets is unsure, and the birefringence may owe something to that order.", "The remaining notes are on the crystal's structure and ground state.", "A distortion to a lower symmetry strains the crystal by up to 1.7% and shifts atoms by up to 0.07 Å, which is averaged out in the structure that is given.", "Without a U, the gap in r²SCAN of a compound with moments on an open d shell can be several times too narrow."]}, "run_times": {"this_property": ["HSE06 single point with band energies (36 atoms, 16 k-points, bands at 6 k-points, spin-polarised): 52 s on 16 vCPUs (AMD EPYC).", "r²SCAN single point with independent-particle optics (36 atoms, 90 k-points, 45-point k-mesh for the optics, 306 bands, k·p interpolation between the k-points, spin-polarised): 2.3 min on 16 vCPUs (Intel Xeon).", "r²SCAN single point with independent-particle optics (36 atoms, 90 k-points, 1 k-point for the optics, 86 empty bands, spin-polarised): 63 s on 16 vCPUs (Intel Xeon).", "Together these used 68 vCPU-minutes."]}}